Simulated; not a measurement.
{"formula": "HfTi2Al2", "space_group": "P4/mbm", "property": "relaxed structure and formation energy", "method": {"name": "r²SCAN", "program": "dft", "known_error": "On alloys and other crystals with few anions or none in our tests, it missed measured formation enthalpies by 0.05 eV per atom and volumes by 1.5% on average. Its competing phases and elements may have used any of our builds. Put on one zero, their energies agreed within 0.13 meV per atom in nine of ten, but about one magnetic run in fifty ended in another state."}, "notes": ["A learned potential took the relaxation's first steps, and DFT finished it. No distortion of lower symmetry was looked for, except any that an order of spins or orbitals brings, so the crystal may be unstable against one.", "The values with spin–orbit coupling rest on a further run, with no atom moved and the spins started along c. All the others leave it out.", "The hull is built from a list of measured and predicted phases of these elements, in the same method. Most of those were relaxed by a learned potential and then loosely by DFT, which in a few left the potential's cell as it was.", "In our tests the cohesive energies of 22 transition metals missed by 0.4 eV per atom on average, and a compound carries its elements' errors in proportion.", "The states at the Fermi level are averaged over about 0.1 eV.", "The formation energy is relative to hcp Hf, ω-Ti (lower in r²SCAN than its usual form) and fcc Al.", "Our list of phases has no other structure of this formula, so none was compared.", "r²SCAN can give a metal moments that are too large, or that the real one lacks, and can choose the wrong order."], "structure": {"cell": {"a": 7.419, "c": 3.223}, "sites": [["Hf", "2a", 0, 0, 0], ["Ti", "4h", 0.1753, 0.6753, 0.5], ["Al", "4g", 0.3778, 0.8778, 0]], "relaxed_in": "r²SCAN", "before_relaxation": {"source": "a calculated one from the Alexandria database", "space_group": "P4/mbm", "cell": {"a": 7.444, "c": 3.191}, "sites": [["Hf", "2a", 0, 0, 0], ["Ti", "4h", 0.1761, 0.6761, 0.5], ["Al", "4g", 0.3778, 0.8778, 0]]}}, "values": {"formation_energy_eV_per_atom": -0.358, "energy_above_hull_meV_per_atom": 65, "cohesive_energy_eV_per_atom": 4.94, "band_gap_eV": 0.0, "states_at_fermi_level_per_eV_per_atom": 0.57, "unenhanced_sommerfeld_coefficient_mJ_per_K2_per_mol_of_atoms": 1.34, "density_g_per_cm3": 6.14, "volume_Å3_per_atom": 17.74, "magnetic_order": "antiferromagnetic", "kind_of_order_is_decided_in_this_method": true, "net_moment_μB_per_formula_unit": 0.0, "formation_energy_with_spin_orbit_eV_per_atom": -0.359, "band_gap_with_spin_orbit_eV": 0.0, "states_at_fermi_level_with_spin_orbit_per_eV_per_atom": 0.59, "dimensions_of_bonding": 3, "is_polar": false, "nearest_neighbours_Å": {"Al–Al": 2.56, "Ti–Al": 2.67, "Hf–Al": 2.95}, "neighbours": {"Hf": "4 Al at 2.95 Å, 8 Ti at 3.18 Å and 2 Hf at 3.22 Å", "Ti": "6 Al (2 at 2.67 and 4 at 2.76 Å), 4 Hf at 3.18 Å and 2 Ti at 3.22 Å", "Al": "1 Al at 2.56 Å, 6 Ti (2 at 2.67 and 4 at 2.76 Å) and 2 Hf at 2.95 Å"}, "lowest_mixture_of_other_formulas": [{"formula": "Hf2Ti2Al3", "space_group": "P6/mmm", "share_of_atoms": 0.7, "formation_energy_eV_per_atom": -0.457, "structure_is_by_analogy": true}, {"formula": "Ti3Al", "space_group": "P6_3/mmc", "share_of_atoms": 0.2, "formation_energy_eV_per_atom": -0.296, "structure_is_from": "the Materials Project"}, {"formula": "TiAl", "space_group": "P4/mmm", "share_of_atoms": 0.1, "formation_energy_eV_per_atom": -0.444, "structure_is_from": "the Materials Project"}], "energy_above_that_mixture_meV_per_atom": 65}, "run_times": {"relaxation_and_ground_state": ["The learned potential PET-MAD, first guess at the structure, which DFT may not use (10 atoms): 12 s on 4 vCPUs (AMD EPYC).", "r²SCAN single point, 8 runs: from 20 s (10 atoms, 192 k-points, light settings) to 99 s (20 atoms, 96 k-points, spin-polarised, light settings) on 4 vCPUs (Intel Xeon), summing to 7.3 min.", "r²SCAN single point, 4 runs (spin-polarised): from 11 s (10 atoms, 192 k-points, light settings) to 55 s (20 atoms, 250 k-points) on 16 vCPUs (Intel Xeon), summing to 1.7 min.", "r²SCAN relaxation, 6 runs: from 9 s (10 atoms, 216 k-points, spin-polarised, 5 steps) to 56 s (20 atoms, 108 k-points, spin-polarised, 5 steps) on 16 vCPUs, summing to 2.3 min.", "r²SCAN single point with band energies (20 atoms, 250 k-points, bands at 88 k-points, spin-polarised): 79 s on 16 vCPUs (Intel Xeon).", "r²SCAN single point with density of states (20 atoms, 54 k-points, 432-point k-mesh for the density of states, spin-polarised): 37 s on 16 vCPUs (Intel Xeon).", "r²SCAN+SOC single point with density of states (20 atoms, 54 k-points, 432-point k-mesh for the density of states): 99 s on 16 vCPUs (Intel Xeon).", "Together these used 2.5 vCPU-hours."]}}